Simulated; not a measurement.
{"formula": "AuAsO4", "space_group": "C2/c", "property": "point defect", "of": {"defect": "S on O's site", "site": ["O", "8f", 0.0212, 0.2291, 0.0743]}, "method": {"name": "HSE06 supercell at one k-point, with the atoms held where r²SCAN left them after a search in PBEsol, and corrected for its size", "program": "VASP 6.6.1, with our DFT code for the band gap and the permittivities, and pydefect 0.10.1 for the correction", "known_error": "This sort of defect wasn't checked systematically, but donors' levels deeper than 0.1 eV were 0.3 eV from measured ones on average, and anion vacancies' 0.5 eV."}, "notes": ["An electron that might trap itself beside it wasn't sought. Only the nearest neighbours are listed, so longer bonds may be left out.", "The remaining notes are on the crystal's structure and ground state.", "In our tests on compounds of Rh, Ir, Pd, Pt or Au with oxygen or a halogen, the gap in r²SCAN was typically 30 to 50% narrower than HSE06's, which may itself be too wide."], "caution": "Some of these results are doubtful; see the notes after them.", "values": {"host_band_gap_eV": 3.72, "stable_charges": [1, 0], "transition_levels": [{"charges": "+1/0", "above_valence_band_eV": 0.6, "below_conduction_band_eV": 3.11}]}, "structure": {"cell": {"a": 8.031, "b": 5.879, "c": 7.849, "beta": 96.33}, "sites": [["Au", "4c", 0.25, 0.25, 0], ["As", "4e", 0, 0.0658, 0.25], ["O", "8f", 0.0212, 0.2291, 0.0743], ["O", "8f", 0.1808, 0.0861, 0.7826]], "relaxed_in": "r²SCAN", "starting_structure": "a calculated one from the Materials Project"}, "ground_state": {"method": "r²SCAN", "program": "our DFT code", "energy_above_hull_meV_per_atom": 0, "magnetic_order": "none"}, "notes_on_the_results": {"notes": ["Charges from +2 to −2 were calculated, in a supercell of 48 atoms whose images lie 9.8 Å apart. There, at one mean-value k-point, away from Γ, VASP relaxed 16 defect structures with PBEsol, and then, with r²SCAN, the best at each charge that the defect held. A relaxation stops, often at its first step in the second functional, once it is predicted to gain under 4 meV more in the first or 8 meV in the second, and that gain is counted. One that runs out of steps may have up to 50 meV left. The size correction (after Kumagai and Oba) uses a static permittivity of 5.1 to 6.9 by axis. Of two sites it is on the one that is lowest at a charge of 0, by 0.17 eV in PBEsol. Its other charges were started only there, and on another site its levels may differ.", "VASP then ran HSE06 on two of the defect's structures and on the perfect cell, with the atoms held. Those are the states that were stable in r²SCAN or might become so, and the hybrid hasn't tested any other charge. The valence-band top is the perfect cell's highest level, moved by r²SCAN's step from its k-point to the true top, and the gap of 3.7 eV is HSE06's by our DFT code. These values leave out spin–orbit coupling, which widens the ground state's gap by 0.02 eV.", "As the Fermi level rises through the gap, the defect's charge goes from +1 to 0. (+1/0) lies 0.60 eV above the valence-band top and 3.11 eV below the conduction-band bottom. No negative state was found to be stable in the gap.", "Counting from the valence-band top, the study from r²SCAN's energies, in the same gap, has (+1/0) at 0.86 eV.", "At a charge of 0, it has 1 As at 2.14 Å and 1 Au at 2.26 Å, where O had 1 As at 1.70 Å and 1 Au at 1.99 Å, and lies 0.5 Å off the site. At a charge of +1, with one unpaired electron and 65% of the atoms' spin on one S, it has 1 As at 2.24 Å and 1 Au at 2.25 Å, where O had 1 As at 1.70 Å and 1 Au at 1.99 Å, and lies 0.5 Å off the site.", "At a charge of +1, HSE06 leaves a force of 0.7 eV/Å, net of any in the perfect cell, on an atom, so that state might gain up to some tenths of an eV by relaxing.", "HSE06 often makes so wide a gap too narrow, by a few tenths of an eV or, in the widest, by over 2 eV, so levels may lie further from one edge or both than is given, and one just inside the true gap may be missed."]}, "run_times": {"this_property": ["Our DFT code, r²SCAN single point (12 atoms, 48 k-points): 9 s on 4 vCPUs (AMD EPYC).", "Our DFT code, HSE06 single point with band energies (12 atoms, 48 k-points, bands at 3 k-points): 54 s on 16 vCPUs (AMD EPYC).", "Our DFT code, r²SCAN single point with band energies (12 atoms, 108 k-points, bands at 4 k-points): 12 s on 4 vCPUs (AMD EPYC).", "Our DFT code, r²SCAN DFPT Γ-point phonons, permittivity and Born charges with their ground state (12 atoms, 96 k-points, further k-points of its own for the field's response): 31 s on 16 vCPUs (AMD EPYC).", "pydefect, finite-size charge corrections, 16 runs: 2 to 3 s each on 4 vCPUs, summing to 33 s.", "Its runs, timed or not, include those on the perfect crystal, and the semilocal search for the defect's structures."]}}